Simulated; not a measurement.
{"material": "amorphous SiO₂/largely crystalline HfO₂ with an oxide layer of 75% Ti and 25% Y", "family": "dipole layers between amorphous silica and largely crystalline hafnia", "design": {"dopant": "Ti", "codopant": "Y", "share": 25}, "added_cations_1e14_per_cm2": {"Ti": 5.44, "Y": 1.81}, "method": "Learned potentials made this structure. NEP89 quenched the two films, and PET-MAD relaxed them, and then, with every mass set to 25 u, melted the middle of the stack at 5000 K, held it at 3200 K for 4.5 ps, cooled it to 1400 K in 9 ps and then to 100 K, and relaxed it. r²SCAN at 500 eV (PAW, Γ point, dipole correction) then relaxed it for up to 12 steps, towards 0.12 eV/Å. Atoms tagged 0 stayed where the potentials put them, and those tagged 2 moved as one body. The undoped stacks' and crystalline oxides' values were calculated beforehand in the DFT code, with the same PAW files. A threshold shift is the vacuum step of a blank, which is the same stack with a layer of HfO₂, less this stack's.", "check_against_measurements": "This method missed its check: for six elements, differences between mean shifts were 0.32 V off, where 0.25 was allowed and predicting no change gives 0.44. That supports a large change's direction, and not its size. The other quantities are unchecked. Measured with Ti alone, in other stacks: about +0.25 V for 1 nm of its oxide (Maeng et al., Applied Physics Letters 96, 082905, 2010). Measured with Y alone, in other stacks: −0.14 V for 0.1 nm of its oxide, and −0.22 V for 0.7 nm (Zheng et al., IEEE Transactions on Electron Devices, 2022).", "limits": "There is no silicon channel, gate metal or fixed charge, and the layer was put at the interface by hand. The potentials have no explicit long-range electrostatics. PET-MAD's energies favour large dipoles more than r²SCAN's do, so it probably exaggerates differences between layers. The slab's free faces can set its gap. The melt's height is fixed by an assumed volume for each oxide, which the added thickness mostly repeats.", "note": "This is one small glass. Its step scatters from glass to glass by 0.6 to 1.2 V, depending on the layer, so only the mean of many is a prediction. A state's shares are as the DFT code divides it among the atoms, and another division would give other shares.", "zero_of_the_shifts": "The blank only adds HfO₂ to HfO₂, which should shift nothing, yet its vacuum step lies 0.26 ± 0.05 V from that of the stack with no layer, for an unknown cause. So the zero of these shifts is unsure by about that much, and those from the blank were mostly more negative than the measured ones. This layer's mean shift is negative from the blank and positive from the stack with no layer, so the calculation doesn't show which way it moves a threshold.", "threshold_shift_of_all_cells_V": {"mean": -0.105, "standard_error": 0.063, "cells": 127, "mean_from_the_stack_with_no_layer": 0.158}, "r2SCAN": {"vacuum_step_hafnia_less_silica_eV": -1.627, "slab_gap_eV": 3.304, "highest_filled_state_shares": {"Si": 0.0, "O": 0.95, "Hf": 0.04, "Y": 0.0, "Ti": 0.0}, "lowest_empty_state_shares": {"Si": 0.01, "O": 0.2, "Hf": 0.02, "Y": 0.0, "Ti": 0.77}, "threshold_shift_V": 0.209, "largest_force_left_eV_per_angstrom": 0.073, "dopants": {"Ti": {"effective_coordination_number": 4.52, "oxygen_bond_angstrom": 1.879, "share_of_its_oxygens_on_Si": 0.26, "share_of_its_oxygens_on_Hf": 0.65}, "Y": {"effective_coordination_number": 5.94, "oxygen_bond_angstrom": 2.298, "share_of_its_oxygens_on_Si": 0.15, "share_of_its_oxygens_on_Hf": 0.69}}, "Si_O_Si_bridges": 44, "oxygens_on_one_Si": 8, "O_O_bonds": 0}, "structure_from_the_learned_potentials": {"cell_angstrom": [10.5, 10.5, 29.0], "elements": "Si O O Si Si Si Si O O Si Si O Si O O O O O O Si O O Si O O O O Si O Si O Si O O O O O O Si O O O Si O Si O Si Si O Si O Si Si O O Si O O O O O O O Si O Si O O O O O O O O O Hf Hf Hf O O O Hf O Hf O Hf O Hf Hf Hf O O O Hf O O Hf Hf O O Hf Hf O O O Hf O O Hf O O Hf O O O O O Hf Hf O O Hf O O Hf O O Hf Hf O O O O O O O O O O O Hf O O O O Y Ti O Y Ti O O O O Ti O O O O O O O O O Ti Ti Ti", "tags": "00011000001101010111011001100101111101110100111110001101111001001010101012121222221222212211211211212121112211121121212211221222211121121121112211111111111111111111111", "positions_angstrom": [[0.76, 0.581, 5.93], [4.452, 4.374, 8.096], [8.65, 3.185, 6.819], [2.593, 3.44, 13.203], [8.616, 4.074, 10.37], [4.683, 7.5, 6.63], [5.706, 1.906, 6.023], [0.191, 9.733, 6.637], [2.17, 0.05, 5.278], [8.631, 1.666, 6.23], [7.57, 6.644, 10.756], [4.299, 8.104, 10.467], [9.533, 9.768, 7.779], [9.893, 1.211, 13.274], [4.379, 6.017, 6.017], [0.544, 6.589, 13.751], [1.183, 1.844, 6.855], [8.478, 0.18, 11.388], [6.994, 3.846, 10.14], [0.636, 1.425, 14.26], [5.341, 3.475, 5.758], [5.618, 10.121, 9.48], [8.617, 1.504, 12.312], [3.704, 10.429, 7.533], [3.813, 7.754, 7.985], [2.024, 10.424, 11.22], [8.735, 5.539, 11.082], [9.352, 4.511, 7.423], [2.787, 3.875, 6.119], [2.087, 6.481, 13.275], [4.206, 8.718, 5.639], [5.803, 4.391, 11.162], [9.893, 9.814, 9.366], [6.109, 7.67, 15.649], [2.494, 3.643, 17.722], [4.464, 0.115, 11.754], [7.197, 1.58, 5.48], [6.158, 8.871, 12.094], [3.327, 4.365, 9.247], [8.988, 2.819, 11.375], [8.646, 0.603, 7.473], [4.311, 4.109, 10.538], [1.56, 3.396, 7.067], [2.054, 3.38, 8.612], [3.208, 7.461, 9.442], [2.354, 4.96, 12.659], [1.574, 8.85, 11.283], [3.236, 0.996, 11.165], [1.831, 8.252, 9.783], [7.62, 7.162, 7.778], [9.89, 1.242, 5.237], [4.726, 0.668, 8.563], [5.202, 9.384, 10.921], [2.901, 2.326, 12.034], [8.622, 8.436, 7.775], [9.257, 9.377, 10.815], [7.08, 6.708, 9.209], [3.739, 1.408, 9.659], [5.797, 3.597, 12.576], [9.582, 4.357, 9.019], [0.354, 4.46, 6.788], [0.027, 8.935, 11.711], [4.675, 0.869, 5.303], [4.265, 4.461, 6.472], [8.275, 8.095, 10.9], [3.661, 10.243, 5.908], [2.805, 5.883, 9.527], [8.454, 5.859, 7.194], [2.304, 7.772, 12.288], [5.608, 1.663, 7.64], [0.048, 1.263, 15.791], [6.298, 7.531, 6.891], [10.495, 3.292, 18.163], [6.58, 1.636, 23.761], [7.707, 8.522, 20.062], [5.142, 1.635, 22.235], [6.346, 1.607, 17.737], [10.397, 5.13, 22.231], [6.254, 10.384, 21.948], [9.024, 5.129, 23.699], [3.728, 6.89, 21.756], [10.392, 1.634, 22.232], [5.789, 2.79, 15.8], [5.139, 8.636, 22.241], [3.726, 10.388, 21.753], [7.727, 10.383, 23.333], [8.986, 3.375, 21.748], [3.526, 7.025, 19.575], [7.73, 6.882, 23.333], [7.73, 3.38, 23.331], [3.058, 6.619, 14.558], [1.808, 0.275, 14.184], [3.768, 8.64, 23.713], [1.013, 5.106, 18.205], [7.51, 3.091, 18.373], [8.98, 6.885, 21.748], [3.688, 10.49, 19.574], [9.0, 10.288, 19.651], [1.328, 8.635, 23.76], [10.27, 5.112, 20.054], [2.477, 6.885, 23.337], [9.039, 3.465, 19.627], [6.263, 3.383, 21.94], [9.779, 1.614, 20.155], [7.796, 5.175, 19.797], [3.578, 3.393, 19.596], [1.013, 3.382, 21.94], [6.585, 5.131, 23.761], [1.311, 1.708, 17.539], [1.267, 2.895, 13.978], [4.973, 7.246, 18.158], [2.479, 3.382, 23.334], [4.791, 1.674, 20.142], [2.442, 8.797, 19.562], [1.006, 6.884, 21.947], [4.936, 8.75, 20.148], [1.004, 10.386, 21.946], [8.877, 6.857, 19.614], [2.475, 10.386, 23.337], [9.02, 8.634, 23.703], [4.78, 0.81, 14.411], [6.366, 8.81, 18.652], [3.77, 1.635, 23.709], [3.735, 3.381, 21.752], [4.014, 7.163, 16.186], [6.255, 6.885, 21.949], [1.333, 5.132, 23.76], [10.391, 8.635, 22.233], [5.146, 5.132, 22.236], [8.23, 9.193, 17.503], [10.263, 8.65, 19.969], [10.32, 0.066, 18.032], [8.976, 10.385, 21.746], [4.887, 5.079, 20.014], [2.349, 1.543, 19.303], [6.58, 8.634, 23.763], [2.934, 1.824, 16.23], [7.756, 1.024, 16.407], [1.328, 1.638, 23.762], [7.183, 0.385, 19.117], [0.936, 8.673, 18.059], [4.573, 5.21, 16.476], [3.774, 5.133, 23.705], [9.02, 1.629, 23.706], [2.197, 10.167, 17.143], [6.232, 5.064, 18.288], [4.001, 3.496, 16.271], [2.459, 7.123, 17.622], [6.045, 9.484, 14.095], [5.683, 2.376, 13.977], [4.885, 3.11, 18.037], [0.884, 5.311, 16.211], [7.279, 1.544, 13.291], [0.123, 8.462, 16.148], [9.068, 10.369, 16.237], [4.026, 9.032, 15.309], [10.341, 6.842, 18.17], [8.74, 6.343, 15.492], [6.225, 5.972, 11.455], [8.18, 9.264, 14.99], [5.005, 10.382, 17.976], [3.82, 3.416, 14.305], [2.436, 5.282, 19.664], [7.466, 6.962, 17.949], [0.045, 6.687, 15.477], [7.837, 7.721, 16.17], [3.105, 0.091, 15.453]]}, "structure_after_r2SCAN": {"cell_angstrom": [10.5, 10.5, 29.0], "elements": "Si O O Si Si Si Si O O Si Si O Si O O O O O O Si O O Si O O O O Si O Si O Si O O O O O O Si O O O Si O Si O Si Si O Si O Si Si O O Si O O O O O O O Si O Si O O O O O O O O O Hf Hf Hf O O O Hf O Hf O Hf O Hf Hf Hf O O O Hf O O Hf Hf O O Hf Hf O O O Hf O O Hf O O Hf O O O O O Hf Hf O O Hf O O Hf O O Hf Hf O O O O O O O O O O O Hf O O O O Y Ti O Y Ti O O O O Ti O O O O O O O O O Ti Ti Ti", "tags": "00011000001101010111011001100101111101110100111110001101111001001010101012121222221222212211211211212121112211121121212211221222211121121121112211111111111111111111111", "positions_angstrom": [[0.76, 0.581, 5.93], [4.452, 4.374, 8.096], [8.65, 3.185, 6.819], [2.704, 3.648, 13.038], [8.589, 4.125, 10.326], [4.683, 7.5, 6.63], [5.706, 1.906, 6.023], [0.191, 9.733, 6.637], [2.17, 0.05, 5.278], [8.631, 1.666, 6.23], [7.598, 6.705, 10.763], [4.309, 8.071, 10.433], [9.533, 9.768, 7.779], [9.927, 1.36, 13.194], [4.379, 6.017, 6.017], [0.617, 6.747, 13.503], [1.183, 1.844, 6.855], [8.501, 0.209, 11.357], [6.979, 3.964, 10.008], [0.715, 1.706, 14.086], [5.341, 3.475, 5.758], [5.614, 10.1, 9.439], [8.626, 1.554, 12.24], [3.704, 10.429, 7.533], [3.813, 7.754, 7.985], [2.054, 10.564, 11.138], [8.721, 5.558, 11.09], [9.352, 4.511, 7.423], [2.787, 3.875, 6.119], [2.184, 6.648, 13.12], [4.206, 8.718, 5.639], [5.817, 4.507, 11.051], [9.929, 9.838, 9.349], [6.223, 8.061, 15.437], [2.656, 4.07, 17.475], [4.492, 0.089, 11.737], [7.197, 1.58, 5.48], [6.23, 8.874, 11.977], [3.301, 4.403, 9.221], [8.928, 2.855, 11.299], [8.646, 0.603, 7.473], [4.305, 4.222, 10.512], [1.56, 3.396, 7.067], [2.054, 3.38, 8.612], [3.18, 7.478, 9.419], [2.48, 5.157, 12.465], [1.618, 8.993, 11.214], [3.315, 1.067, 11.153], [1.841, 8.344, 9.73], [7.62, 7.162, 7.778], [9.89, 1.242, 5.237], [4.726, 0.668, 8.563], [5.206, 9.352, 10.859], [3.038, 2.43, 11.984], [8.622, 8.436, 7.775], [9.308, 9.418, 10.8], [7.099, 6.763, 9.223], [3.823, 1.474, 9.659], [5.922, 3.688, 12.435], [9.582, 4.357, 9.019], [0.354, 4.46, 6.788], [0.092, 9.06, 11.701], [4.675, 0.869, 5.303], [4.265, 4.461, 6.472], [8.38, 8.108, 10.903], [3.661, 10.243, 5.908], [2.73, 5.911, 9.468], [8.454, 5.859, 7.194], [2.422, 7.978, 12.206], [5.608, 1.663, 7.64], [0.164, 1.65, 15.627], [6.298, 7.531, 6.891], [10.654, 3.694, 17.919], [6.751, 2.04, 23.491], [7.858, 8.917, 19.804], [5.313, 2.039, 21.965], [6.458, 1.996, 17.538], [10.569, 5.534, 21.961], [6.425, 10.788, 21.678], [9.196, 5.533, 23.429], [3.9, 7.294, 21.486], [10.563, 2.038, 21.962], [5.896, 3.09, 15.64], [5.311, 9.04, 21.971], [3.898, 10.792, 21.483], [7.898, 10.787, 23.063], [9.158, 3.779, 21.478], [3.685, 7.397, 19.334], [7.901, 7.286, 23.064], [7.902, 3.784, 23.061], [3.113, 6.806, 14.427], [1.889, 0.568, 14.041], [3.94, 9.044, 23.443], [1.163, 5.525, 17.974], [7.65, 3.468, 18.145], [9.151, 7.289, 21.479], [3.823, 10.869, 19.297], [9.15, 10.682, 19.392], [1.499, 9.039, 23.49], [10.423, 5.507, 19.797], [2.648, 7.289, 23.068], [9.194, 3.857, 19.366], [6.434, 3.787, 21.67], [9.946, 2.008, 19.881], [7.952, 5.564, 19.541], [3.729, 3.792, 19.362], [1.185, 3.786, 21.67], [6.757, 5.535, 23.491], [1.421, 2.095, 17.341], [1.314, 3.165, 13.737], [5.107, 7.621, 17.908], [2.65, 3.786, 23.064], [4.97, 2.047, 19.86], [2.598, 9.161, 19.317], [1.178, 7.288, 21.677], [5.097, 9.154, 19.88], [1.176, 10.79, 21.677], [9.008, 7.251, 19.359], [2.646, 10.79, 23.067], [9.192, 9.038, 23.434], [4.808, 1.093, 14.27], [6.514, 9.194, 18.39], [3.941, 2.039, 23.44], [3.907, 3.785, 21.482], [4.135, 7.482, 15.964], [6.426, 7.289, 21.68], [1.505, 5.536, 23.49], [10.562, 9.039, 21.963], [5.318, 5.536, 21.966], [8.398, 9.559, 17.248], [10.413, 9.043, 19.714], [10.473, 0.426, 17.787], [9.148, 10.789, 21.476], [5.053, 5.48, 19.756], [2.508, 1.958, 19.078], [6.752, 9.038, 23.493], [3.036, 2.169, 16.053], [7.859, 1.385, 16.193], [1.499, 2.042, 23.492], [7.33, 0.739, 18.86], [1.073, 9.039, 17.821], [4.792, 5.558, 16.222], [3.945, 5.537, 23.435], [9.192, 2.033, 23.436], [2.365, 10.53, 17.002], [6.394, 5.447, 18.019], [4.099, 3.869, 16.09], [2.587, 7.429, 17.409], [6.133, 9.816, 13.852], [5.771, 2.59, 13.875], [5.023, 3.518, 17.823], [0.96, 5.64, 15.99], [7.282, 1.551, 13.207], [0.33, 8.784, 15.886], [9.168, 10.75, 15.984], [4.086, 9.32, 15.086], [10.468, 7.228, 17.929], [8.846, 6.71, 15.259], [6.229, 6.063, 11.429], [8.306, 9.621, 14.748], [5.143, 10.759, 17.696], [3.916, 3.702, 14.143], [2.588, 5.66, 19.452], [7.605, 7.357, 17.71], [0.159, 7.015, 15.223], [7.963, 8.1, 15.922], [3.205, 0.401, 15.296]]}, "run_times": ["melt and quench of 2 cells with the learned potential PET-MAD, 64 runs (167 atoms): 3,027 to 7,310 s each on 4 vCPUs (AMD EPYC, Intel Xeon).", "r²SCAN relaxation, 128 runs (167 atoms): 113 to 884 s each on 16 vCPUs (AMD EPYC, Intel Xeon).", "HSE06 single point, 4 runs (167 atoms): 478 to 940 s each on 16 vCPUs (AMD EPYC, Intel Xeon)."]}